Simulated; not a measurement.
{"formula": "C12H13N3O", "space_group": "P-1", "property": "band gap under pressure", "method": {"name": "r²SCAN+rVV10, from cells of slightly less and more volume with the shape and atoms relaxed, at 0 K", "program": "dft", "known_error": "In our tests of r²SCAN on nine mostly stiff crystals without moments, the gap's dE/d ln V was on average 1.0 eV from the measured one and its dE/dP 7 meV per GPa, though a soft crystal's error per GPa can be many times that."}, "notes": ["Its molecules, chains or layers are only weakly bound to one another, so the modulus, and any slope per GPa, is rough.", "The remaining notes are on the crystal's structure and ground state.", "In a crystal of molecules, the gap in r²SCAN+rVV10 was typically 35 to 45% narrower than by G₀W₀ in our tests."], "caution": "Some of these results are doubtful; see the notes after them.", "values": {"gap_slope_with_pressure_meV_per_GPa": -90.9, "gap_slope_with_log_volume_eV": 1.07, "least_direct_gap_slope_with_log_volume_eV": 0.83, "hydrostatic_bulk_modulus_GPa": 11.8}, "structure": {"cell": {"a": 6.671, "b": 9.287, "c": 9.562, "alpha": 113.83, "beta": 105.97, "gamma": 90.15}, "sites": [["C", "2i", 0.054, 0.3275, 0.0806], ["C", "2i", 0.058, 0.0287, 0.3194], ["C", "2i", 0.0442, 0.7179, 0.535], ["C", "2i", 0.0617, 0.7686, 0.0938], ["C", "2i", 0.0812, 0.857, 0.6744], ["C", "2i", 0.1315, 0.302, 0.5938], ["C", "2i", 0.199, 0.0436, 0.9133], ["C", "2i", 0.2308, 0.0457, 0.4466], ["C", "2i", 0.2668, 0.1865, 0.5854], ["C", "2i", 0.2865, 0.3066, 0.1286], ["C", "2i", 0.3787, 0.3808, 0.3097], ["C", "2i", 0.4086, 0.3812, 0.0558], ["H", "2i", 0.0381, 0.4523, 0.1091], ["H", "2i", 0.0279, 0.7097, 0.8521], ["H", "2i", 0.1645, 0.4108, 0.7028], ["H", "2i", 0.1462, 0.6262, 0.5268], ["H", "2i", 0.2943, 0.3296, 0.3651], ["H", "2i", 0.3313, 0.9535, 0.4384], ["H", "2i", 0.343, 0.331, 0.9254], ["H", "2i", 0.3724, 0.5086, 0.3561], ["H", "2i", 0.4036, 0.2058, 0.6867], ["H", "2i", 0.4019, 0.5086, 0.103], ["H", "2i", 0.4509, 0.1093, 0.1092], ["H", "2i", 0.4277, 0.6413, 0.9162], ["H", "2i", 0.4568, 0.638, 0.6573], ["O", "2i", 0.2167, 0.7334, 0.1691], ["N", "2i", 0.0199, 0.0923, 0.8359], ["N", "2i", 0.2411, 0.9059, 0.8201], ["N", "2i", 0.3021, 0.1345, 0.0681]], "relaxed_in": "r²SCAN+rVV10", "starting_structure": "a measured one from the Crystallography Open Database"}, "ground_state": {"method": "r²SCAN+rVV10", "program": "dft", "energy_above_hull_meV_per_atom": 144, "band_gap_eV": 3.13, "magnetic_order": "none"}, "notes_on_the_results": {"notes": ["With 2% less and more volume (steps of 0.02 in ln V), and the shape and atoms relaxed, the pressure changes by +0.26 and −0.22 GPa, which is a bulk modulus of 11.8 GPa. Each 1% of volume changes a by 0.31%, b by 0.41% and c by 0.39%, and the angles too.", "The r²SCAN+rVV10 gap changes by −22 meV when squeezed and by +21 meV when stretched, so dE/d ln V is 1.07 eV and dE/dP is −90.9 meV per GPa.", "The least direct gap changes by −17 meV when squeezed and by +17 meV when stretched, so its dE/d ln V is 0.83 eV and its dE/dP is −70.6 meV per GPa.", "A slope of under 1 eV in the volume is within the method's error, so even its sign is unsure.", "The remaining notes are on the crystal's structure and ground state.", "Its volume ends 7% smaller than in the measured structure from which it began. The calculation leaves out thermal and zero-point expansion."]}, "run_times": {"this_property": ["r²SCAN+rVV10 relaxation in a fixed cell, 11 runs (58 atoms, 80 k-points): from 26 s (1 step) to 2.1 min (10 steps) on 16 vCPUs, summing to 14 min.", "r²SCAN+rVV10 single point with band energies, 3 runs (58 atoms, 24 k-points): from 23 s to 35 s (both of those: bands at 82 k-points) on 16 vCPUs (Intel Xeon), summing to 92 s.", "Together these used 4.2 vCPU-hours."]}}